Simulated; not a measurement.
{"property": "binding of a point defect to a dislocation", "host": "SiC", "host_structure": "4H", "dislocation": "basal 30° Shockley partial", "burgers_vector": "1/3⟨1-100⟩, 1.78 Å long", "line": "⟨11-20⟩", "glide_plane": "(0001)", "core": "C core", "form": "glide set, with its core atoms paired along the line", "defect": "C in place of Si", "series": ["Substitutes for Si, and its vacancy, at the basal 30° Shockley partial (C core) in 4H-SiC, by defect", "C in place of Si at the dislocations of 4H-SiC, by dislocation"], "definition": "The defect's energy in the perfect crystal less that at its best place found at the core, each over the same cell without it, so that a positive value means attraction. The defect is defined by the atoms added and removed, and may take any shape. The main value has the Fermi level at the middle of each method's own gap, and on each side the charge that HSE06 makes stable there, among those found. The cores' own bands keep their filling.", "cell": "A periodic cell of 896 atoms, 12.3 Å long along the line, has two straight dislocations of opposite sign, joined by a ribbon of single Shockley stacking fault. Each lies 17 Å from the nearest other, and the cell was strained to cancel its mean stress, except along the line. The two cores are chemically unlike. One dislocation takes the defect.", "method": "Plane-wave PAW DFT in our DFT code, at 0 K, with no vibrations or spin–orbit coupling. Every run has a cutoff of 330 eV (the middle of its fade, and below the program's default for many elements) and Gaussian smearing of 0.01 eV. r²SCAN relaxed the structures, at its own lattice. The values in HSE06 and a dielectric-dependent r²SCAN hybrid (15.1% exact exchange, which is 1/ε∞ in r²SCAN) are single points on those. Each supercell's energy follows our DFT code's search for lower electronic states, magnetic ones included. The reference is a perfect supercell of 896 atoms with the same length along the line. Forces are under 0.02 eV/Å, at the k-point (¼, ¼, ¼). Charged cells have Kumagai and Oba's correction, with r²SCAN's static permittivity (a mean of 10.0), and the two cells are aligned by the potential at the atoms farthest from the cores. A charge counts only where our own test finds its carriers bound to the defect, and not spread through the cell or along a core. A carrier that only a hybrid's own relaxation would trap is missed.", "search": "At the core the learned potential PET-MAD made 68 relaxations, from unlike sites and from random leaps. At each charge of the main search another learned potential relaxed 48 starts. DFT relaxed 23 structures: the lowest of those and some sites picked for their strain or bonding, and at other charges its own lowest and some with a bond opened. The perfect crystal was searched likewise, with 8 in DFT.", "known_errors": "This kind of calculation missed its small check against measurements. In Si, r²SCAN binds neutral O 44% and neutral B 90% more strongly than measured, and neutral Au 53% more weakly, though measurements average over sites. A weaker check of sites, mostly against images of nitride alloys, passed with 9 of 10: in eight cases in GaN, AlN and diamond (four from one experiment) r²SCAN puts the solute on the observed side of the core, as its size alone would, and in GaN it picks the dislocation that gathers more Al, but not the one that gathers more Mg. Binding energies in other hosts, and the charge levels, are unchecked. In 15 repeats, a cell with 1.8 times the atoms changed r²SCAN's binding by 0.025 eV (3%) on average, and by up to 0.08 eV (20%) for a charged dopant in GaAs. In 5, a longer line changed it by 0.016 eV (1%) on average. In 29 random cases, two searches from different seeds, one twice as wide and neither with exchanges of atoms, gave main values within 0.05 eV in 25. For a vacancy and an interstitial in SiC they differed by 0.6 and 0.7 eV (19 and 66%). In 6 cases the energy at some charge differed by over 0.1 eV, so the other charges and the levels are less sure. On 67 bindings in 14 semiconductors, r²SCAN in VASP differed by 0.024 eV (2%) on average, and at most by 0.18 eV (43%), for Cu in InP. That leaves out five in which VASP ended in another spin state, and those in which it gave no value. In 58 tests of r²SCAN, PBEsol and RPBE on small cells, these settings gave forces within 0.5% of those at 600 eV with the default cores.", "charge": {"at_the_core": 0, "in_the_perfect_crystal": 0}, "binding_energy_eV": {"r²SCAN": 0.66, "HSE06": 0.64, "dielectric-dependent r²SCAN hybrid": 0.67}, "agreement": "All find attraction. They span 0.03 eV, or 5% of their mean size.", "by_charge": {"+2": {"r²SCAN at the core": "changes the other dislocation's bonds, probably by passing carriers to it", "r²SCAN in the perfect crystal": "leaves holes in a band"}, "0": {"r²SCAN at the core": "4 C at 1.58–1.77 Å, 0.0 μB", "r²SCAN in the perfect crystal": "4 C at 1.67–1.68 Å, 0.0 μB", "binding_eV": {"r²SCAN": 0.66, "HSE06": 0.64}}, "−1": {"r²SCAN at the core": "3 C at 1.40–1.59 Å, 1.0 μB, but not stable while the clean core is neutral, so the core itself may hold these carriers", "r²SCAN in the perfect crystal": "not calculated"}, "−2": {"r²SCAN at the core": "3 C at 1.39–1.58 Å, 0.0 μB, but not stable while the clean core is neutral, so the core itself may hold these carriers", "r²SCAN in the perfect crystal": "leaves electrons in a band"}}, "charge_levels": {"about": "Transitions between the charges that count, in eV above the perfect crystal's valence edge, so with no shallow, hydrogen-like ones. HSE06 has only the charges that r²SCAN makes stable in or near its gap, at the core or in the crystal. The core's are given only within the window in which the clean core stays neutral, as judged by the clean array's bands and by opening a bond to trap two carriers. Here it's narrowed by a deeper trap, which separate runs found by relaxing a guest's charged form without the guest.", "r²SCAN": {"crystal's_gap": 2.61, "in_the_perfect_crystal": "none found", "window": [0.44, 1.7], "at_the_core": "none found", "binding_eV_with_the_Fermi_level_at_the_window's_ends": [0.66, 0.66]}, "HSE06": {"crystal's_gap": 3.14, "in_the_perfect_crystal": "none found", "window": [0.46, 2.39], "at_the_core": "none found", "binding_eV_with_the_Fermi_level_at_the_window's_ends": [0.64, 0.64]}}, "by_place": {"about": "r²SCAN's binding at each unlike place that it relaxed, with the charge 0 there and in the perfect crystal. The crystal has hexagonal and cubic sites, and the reference is the lower, so a place of the other sort includes their difference.", "columns": ["x from the core's middle (Å)", "y", "the clean site's volume (% over the crystal's)", "nearest atoms", "binding (eV)"], "rows": [[-1.6, 0.2, -1.4, "4 C at 1.58–1.77 Å", 0.66], [0.0, -2.3, -1.3, "4 C at 1.58–1.80 Å", 0.65], [-4.3, 0.3, -3.1, "4 C at 1.57–1.70 Å", 0.57], [1.6, 0.2, 1.2, "4 C at 1.58–1.78 Å", 0.49], [1.3, 0.4, 11.6, "3 C at 1.41–1.58 Å", 0.24], [-8.5, 7.9, -0.7, "4 C at 1.67–1.68 Å", -0.08, "between the dislocations"]]}, "structures_in_r²SCAN": {"about": "Of the main states. Atoms are given in Å from the guest, with z along the line, and at the core y normal to (0001). The crystal's nearest neighbours are 1.89 Å apart. A Löwdin charge depends on its basis, and suits only a comparison of the two places.", "clean_core": {"period_ang": 6.16, "in_6.16_ang_of_line": {"rings_of_3_4_5_or_7_atoms": {"5": 3}, "atoms_without_their_four_usual_neighbours": {"C bonded to 1 C and 3 Si": 2}}, "shortest_and_longest_bonds_ang": {"Si–C": [1.81, 1.98], "C–C": [1.74, 1.74]}, "least_and_greatest_bond_angle_deg": [89, 128]}, "at_the_core": {"ang_from_the_core's_middle": 1.6, "side": "level with its middle", "clean_site's_Voronoi_volume_percent_over_the_crystal's": -1.4, "clean_site's_neighbours": {"C": 4}, "electron's_potential_energy_at_the_clean_site_over_the_far_atoms'_eV": 0.26, "nearest_atoms": "4 C at 1.58–1.77 Å", "ang_off_its_site": 0.08, "host_atoms_that_moved_over_0.3_bonds": 0, "Lowdin_charge_e": 0.1, "moment_added_to_the_cell_muB": 0.0, "atoms": ["C 0.00 0.00 0.00", "C 1.41 -0.66 0.25", "C -0.91 -0.53 1.22", "C 0.17 1.68 0.14", "C -0.70 -0.56 -1.53", "C 1.58 -0.73 1.97", "Si 0.04 0.03 2.82", "Si -1.00 -2.46 1.26", "Si -1.57 2.51 0.10", "Si 1.14 2.42 -1.29", "Si 1.57 -2.52 -0.32", "Si -2.65 0.07 1.42", "Si -2.55 0.05 -1.60", "Si 3.10 0.03 -0.63", "Si -0.94 -2.47 -1.76", "C -0.15 -3.18 -0.26", "Si 1.18 2.44 1.76", "Si 0.08 0.01 -3.25"]}, "in_the_perfect_crystal": {"nearest_atoms": "4 C at 1.67–1.68 Å", "ang_off_its_site": 0.01, "host_atoms_that_moved_over_0.3_bonds": 0, "Lowdin_charge_e": 0.11, "moment_added_to_the_cell_muB": 0.0, "relaxation_volume_from_the_cell's_pressure_ang3": -9.8, "atoms": ["C 0.00 0.00 0.00", "C -1.57 -0.56 0.00", "C 0.79 -0.56 1.37", "C 0.79 -0.56 -1.37", "C 0.00 1.68 0.00", "Si -2.61 0.00 -1.52", "Si -2.61 0.00 1.52", "Si 2.62 0.00 1.50", "Si 2.62 0.00 -1.50", "Si -0.88 2.46 -1.52", "Si -0.88 2.46 1.52", "Si 1.76 2.46 0.00", "Si -0.01 0.00 3.03", "Si -0.01 0.00 -3.03", "Si -1.73 -2.49 0.00", "Si 0.87 -2.49 1.50", "Si 0.87 -2.49 -1.50", "C 0.00 -3.18 0.00"]}}, "run_times": ["r²SCAN relaxation of the host alone in the dipole's cell, with a search for lower electronic states, in our DFT code (896 atoms): 552 s on 32 vCPUs (AMD EPYC).", "a search of a defect's sites and shapes, with the learned potential PET-MAD, 2 runs (896 atoms): 323 to 425 s each on 16 vCPUs (AMD EPYC).", "r²SCAN relaxation of the defect in the dipole's cell, with a search for lower electronic states, in our DFT code, 23 runs (896 atoms): 31 to 123 s each on one H100.", "relaxations with a learned potential, and not DFT, 7 runs (896 atoms): 5 to 14 s each on one shared H100.", "r²SCAN relaxation of the host after the guest has left, in the dipole's cell, with a search for lower electronic states, in our DFT code, 2 runs (896 atoms): 39 to 40 s each on one H100.", "HSE06 single point of the defect in the dipole's cell, with a search for lower electronic states, in our DFT code, 3 runs (896 atoms): 60 to 66 s each on one H100.", "HSE06 single point of the host alone in the dipole's cell, with a search for lower electronic states, in our DFT code (896 atoms): 57 s on one H200.", "r²SCAN relaxation of carriers that the clean core traps, in the dipole's cell, with a search for lower electronic states, in our DFT code, 2 runs (896 atoms): 652 to 792 s each on 32 vCPUs (AMD EPYC).", "HSE06 single point of carriers that the clean core traps, in the dipole's cell, with a search for lower electronic states, in our DFT code (896 atoms): 57 s on one H200.", "dielectric-dependent r²SCAN hybrid single point of the defect in the dipole's cell, with a search for lower electronic states, in our DFT code (896 atoms): 84 s on one H100.", "dielectric-dependent r²SCAN hybrid single point of the host alone in the dipole's cell, with a search for lower electronic states, in our DFT code (896 atoms): 78 s on one H200.", "r²SCAN relaxation of the host alone in the perfect supercell, with a search for lower electronic states, in our DFT code (896 atoms): 455 s on 32 vCPUs (AMD EPYC).", "r²SCAN relaxation of the defect in the perfect supercell, with a search for lower electronic states, in our DFT code, 8 runs (896 atoms): 30 to 40 s each on one H100.", "HSE06 single point of the defect in the perfect supercell, with a search for lower electronic states, in our DFT code (896 atoms): 62 s on one H100.", "HSE06 single point of the host alone in the perfect supercell, with a search for lower electronic states, in our DFT code (896 atoms): 61 s on one H200.", "dielectric-dependent r²SCAN hybrid single point of the defect in the perfect supercell, with a search for lower electronic states, in our DFT code (896 atoms): 85 s on one H100.", "dielectric-dependent r²SCAN hybrid single point of the host alone in the perfect supercell, with a search for lower electronic states, in our DFT code (896 atoms): 88 s on one H100."]}